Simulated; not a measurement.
{"material": "amorphous Si₆₈H₂₀N₁₂ at 2.154 g/cm³", "nominal_atomic_percent": {"H": 20.0, "N": 12.0, "Si": 68.0}, "how_its_cells_were_made": "Learned potentials (NEPs) cooled 6 melts of about 116 atoms (starting temperature 2900 to 3300 K) at 6.3 to 28 K/ps, at the stated density. Of several coolings of each, the amorphous one of lowest energy was annealed by the learned potential PET-MAD. The amorphous ones were 6 from NEP89. VASP, in r²SCAN+rVV10 without spin, then relaxed each glass's atoms at 0 K. Springs hindered gas molecules from forming while it was hot. The density is an input. So fast a quench leaves far more dangling bonds than a real film has, and the composition may really crystallise or unmix.", "cell": "Number 3 of 6. One cell's values scatter about the glass's.", "atoms_in_the_cell": {"H": 24, "N": 14, "Si": 80}, "structure": {"method": "A learned potential's quench, last relaxed in r²SCAN+rVV10 by our DFT code.", "cubic_cell_side_angstrom": 12.39, "positions_angstrom": {"H": [[4.81, 12.36, 0.38], [6.34, 2.18, 8.62], [6.6, 12.16, 8.11], [1.75, 1.06, 11.47], [4.16, 0.87, 10.9], [7.68, 2.54, 11.37], [7.65, 11.07, 11.63], [0.13, 3.61, 3.96], [4.94, 2.52, 6.97], [3.21, 1.92, 8.94], [1.43, 0.92, 3.58], [1.34, 2.65, 9.04], [7.64, 1.88, 7.29], [4.6, 1.91, 2.9], [2.24, 12.09, 8.0], [6.37, 2.17, 10.24], [7.08, 1.57, 5.48], [1.21, 2.83, 1.56], [1.89, 4.26, 5.24], [7.73, 4.93, 11.54], [7.11, 1.86, 1.62], [6.38, 0.65, 3.55], [9.05, 1.18, 0.18], [4.35, 3.07, 12.21]], "N": [[10.38, 4.48, 7.07], [11.6, 4.5, 1.71], [9.98, 3.71, 11.87], [8.61, 3.95, 9.33], [11.57, 1.4, 11.89], [0.8, 6.05, 3.44], [2.02, 5.31, 1.15], [5.75, 2.35, 9.44], [8.05, 4.04, 5.45], [0.16, 0.45, 9.47], [11.2, 2.97, 9.49], [0.4, 3.86, 11.64], [10.47, 5.21, 4.25], [3.03, 7.69, 2.82]], "Si": [[4.53, 5.1, 3.37], [8.33, 7.92, 11.59], [4.84, 2.91, 3.98], [7.37, 5.36, 6.36], [5.47, 10.23, 2.76], [4.75, 4.47, 11.84], [5.98, 5.54, 1.27], [4.34, 11.01, 0.82], [7.11, 2.79, 4.64], [11.93, 4.84, 3.39], [8.48, 3.76, 11.05], [0.99, 8.85, 10.81], [0.83, 11.69, 8.35], [6.39, 7.8, 0.48], [8.14, 4.78, 2.07], [3.89, 2.11, 5.98], [4.36, 1.13, 9.46], [8.59, 7.22, 5.57], [9.31, 9.77, 2.06], [10.28, 7.01, 0.14], [0.24, 7.68, 2.99], [8.06, 2.46, 2.6], [5.05, 8.09, 5.7], [10.13, 4.84, 0.81], [10.44, 7.8, 2.3], [1.31, 5.13, 8.2], [0.75, 4.09, 0.94], [11.85, 10.92, 4.45], [0.6, 9.5, 8.64], [4.36, 12.15, 5.95], [8.12, 11.08, 5.43], [11.37, 2.98, 11.22], [1.97, 8.57, 1.67], [3.03, 6.7, 8.92], [6.13, 11.84, 4.41], [10.78, 7.74, 6.25], [7.22, 8.74, 2.42], [10.45, 2.01, 5.11], [12.38, 1.88, 6.39], [8.83, 10.24, 11.23], [0.37, 10.68, 12.15], [7.21, 8.98, 6.0], [2.75, 10.7, 5.03], [5.09, 9.6, 9.18], [9.11, 1.63, 7.1], [7.24, 8.97, 8.35], [1.88, 3.36, 6.43], [10.41, 0.72, 0.6], [5.3, 4.22, 9.5], [9.98, 1.14, 2.94], [12.0, 7.0, 11.01], [9.19, 6.28, 3.55], [2.03, 10.87, 1.45], [9.82, 4.11, 5.43], [11.44, 5.83, 7.43], [9.66, 11.31, 3.7], [2.84, 8.03, 11.91], [3.88, 8.87, 3.84], [5.15, 11.74, 8.17], [1.75, 9.3, 6.6], [2.43, 5.99, 2.75], [8.16, 7.11, 9.43], [9.94, 3.37, 8.37], [11.88, 11.96, 6.5], [10.77, 8.97, 8.24], [3.7, 8.43, 7.57], [5.17, 5.77, 5.63], [2.79, 5.73, 11.99], [10.51, 6.91, 9.25], [10.5, 10.81, 0.35], [1.39, 11.82, 3.49], [1.04, 5.13, 10.59], [3.98, 5.03, 7.69], [7.39, 5.07, 8.72], [9.04, 10.36, 8.92], [0.43, 0.41, 11.18], [0.08, 8.74, 5.01], [9.55, 11.83, 7.24], [4.82, 9.23, 11.64], [0.03, 2.01, 8.72]]}}, "density": {"method": "It's an input.", "g_per_cm3": 2.15}, "pressure": {"method": "The static pressure at that density, in r²SCAN+rVV10 by our DFT code.", "known_error": "It was within 1.5 GPa of VASP's in 19 films. It depends on the quench, and isn't a prediction of a deposited film's stress.", "gpa": 1.1}, "thermal_conductivity": {"method": "Calculated by the harmonic theory of Allen and Feldman, in r²SCAN+rVV10 without spin, by our plane-wave PAW DFT code. That relaxed the cell's atoms again at its volume, to 0.003 eV/Å, and found its force constants by perturbation theory, at 500 eV and the k-point (¼, ¼, ¼). They were interpolated to 4×4×4 wavevectors. The long-ranged forces of the Born charges are left out in this cell, where the filled and empty levels at that k-point, which may be a defect's, lie within 0.5 eV, and the levels there are smeared by 0.05 eV. A mode's diffusivity sums its couplings to the others by the heat flux, and we gave that sum's delta function a Gaussian's standard deviation of 1.2 meV, which is four spacings of the lower half of the modes. The modes have Bose–Einstein statistics, and the structure is frozen at every temperature. Anharmonicity, the long free paths of sound waves, any electrons' heat and a film's interfaces are left out.", "known_error": "It failed its check, and can read far too low. For 17 films of silicon nitride, silicon and carbon at room temperature, it gave a median 0.7 of the measured value, and 0.4 to 1.0 for eight in ten. It told them apart no better than one constant does. Hydrogenated silicon came out at a third of the measured value, and a bulk diamond-like carbon at under a tenth. Three carbon films read 0.8 to 1.5 at room temperature, and 0.4 to 0.9 at 100 K.", "cautions": ["Some of these results are doubtful; see the notes after them."], "at_300_k_w_per_m_k": 0.606, "along_x_y_and_z_at_300_k_w_per_m_k": [0.595, 0.527, 0.697], "by_temperature_w_per_m_k": {"100 K": 0.358, "150 K": 0.472, "200 K": 0.539, "250 K": 0.58, "300 K": 0.606, "400 K": 0.636, "500 K": 0.652, "600 K": 0.661}, "notes_on_the_results": {"cautions": ["In this cell, halving or doubling the Gaussian changes the value at 100 K by 12%."]}}, "run_times": ["r²SCAN+rVV10 relaxation, perturbation theory and Allen–Feldman sums in our DFT code (118 atoms): 1,803 s on 16 vCPUs (AMD EPYC)."]}